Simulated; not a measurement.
{"formula": "Nb2PdSi2", "space_group": "C2/m", "property": "orbital make-up of the electronic states", "method": {"name": "r²SCAN, with Löwdin's projections of the states", "program": "our DFT code", "known_error": "In our tests on 61 crystals, our DFT code and VASP agreed within 0.05 eV on a centre and 1 point on a share nine times in ten, but another choice of orbitals often changes a share by 10 to 60% of itself, and typically moves a centre by 0.1 eV, or by 0.3 for an early metal's d and 0.7 for a metal's p."}, "notes": ["Our DFT code projects the states on free atoms' orbitals, made orthogonal by Löwdin's method, and our own script averages over energy, so counts and shares are approximate.", "A shell's centre is the mean energy of the middle 80% of its filled states, over all its element's atoms, and its marks are the means around their 10% and 90% points. Its count includes its share of the bonds, so a formally empty shell has one too.", "Energies are from the Fermi level, and states are counted down to −12 eV, or −17 for Nb 4d and Si 3p. A shell may have gaps between its marks, so its centre is a mean and needn't be a level. Weight in a distant band can pull a mark far out, and the centre too.", "Densities of states are of both spins, and are converged to about 5%, except beside narrow peaks and in dips. Those at the Fermi level are averaged over about 0.1 eV, so beside a steep edge they take in its tail.", "The rest of the states lies in shells that aren't named, such as most elements' outer s, or in no orbital, as between the atoms. Most metals' empty p shells aren't projected on, so their neighbours' counts and shares take in part of that weight."], "values": {"filled_shells": {"Nb 4d": {"electrons_per_atom": 4.4, "centre_eV": -2.65, "lower_mark_eV": -6.5, "upper_mark_eV": -0.7}, "Pd 4d": {"electrons_per_atom": 9.2, "centre_eV": -4.69, "lower_mark_eV": -6.5, "upper_mark_eV": -2.3}, "Si 3p": {"electrons_per_atom": 2.8, "centre_eV": -4.3, "lower_mark_eV": -7.4, "upper_mark_eV": -1.6}}, "states_at_the_fermi_level_per_eV_per_atom": 0.2, "mean_states_per_eV_per_atom_in_ranges_from_the_fermi_level": {"−1.5 to 0 eV": 0.47, "−0.3 to 0 eV": 0.21, "0 to 0.3 eV": 0.37, "0 to 1.5 eV": 0.57}, "shares_at_the_fermi_level_percent": {"Nb 4d": 77, "Si 3p": 9, "Pd 4d": 8, "the rest": 5}, "states_at_the_fermi_level_per_eV_per_atom_of_its_element": {"Nb 4d": 0.39, "Pd 4d": 0.082, "Si 3p": 0.048}}, "structure": {"cell": {"a": 10.244, "b": 3.702, "c": 9.344, "beta": 119.84}, "sites": [["Nb", "4i", 0.0311, 0, 0.1872], ["Nb", "4i", 0.1985, 0, 0.6012], ["Pd", "4i", 0.2934, 0, 0.1451], ["Si", "4i", 0.3692, 0, 0.938], ["Si", "4i", 0.469, 0, 0.608]], "relaxed_in": "r²SCAN", "starting_structure": "a calculated one from the Open Quantum Materials Database"}, "ground_state": {"method": "r²SCAN", "program": "our DFT code", "energy_above_hull_meV_per_atom": 38, "magnetic_order": "none"}, "notes_on_the_results": {"notes": ["Within 1.5 eV of the Fermi level the density of states, per eV and atom and averaged over about 0.1 eV, is highest (0.95) at +1.45 eV. Within 1.5 eV of the Fermi level it is lowest (0.17) at −0.05 eV."]}, "run_times": {"this_property": ["Our DFT code, r²SCAN single point with density of states (10 atoms, 10×10×10 k-mesh, 19×19×19 k-mesh for the density of states): 77 s on 16 vCPUs (AMD EPYC)."]}}